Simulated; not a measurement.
{"title": "Diffusion of Ir through Ru₂Al₃, by Ru vacancies", "series": ["Guests in Ru₂Al₃, on the Ru site", "Ir in intermetallic compounds, on a host atom's site"], "method": "Plane-wave PAW DFT in our DFT code, in a neutral periodic cell of the ideal crystal, of fixed size, at 0 K, with no zero-point energy or spin–orbit coupling. The learned potential PET-MAD-S 1.6 proposed starting structures, and gives none of the values. r²SCAN relaxed them with quicker settings: a 2×2×2 k-mesh, a smearing of 0.2 eV, coarser grids, larger cores for a host's late metals, and plane waves that fade out around 390 eV. r²SCAN's energies are single points at those structures, on a 5×5×5 mesh (interpolated from a coarser one) with that cutoff at 570 eV and a search for lower electronic and magnetic states, and are extrapolated from a smearing of 0.1 eV to none. PBEsol, RPBE and optB86b-vdW gave single points on the coarse mesh, with spin only where r²SCAN has moments and with those structures stretched to each one's own lattice, and take r²SCAN's correction for the mesh.", "search": "The potential found 19 forms and tried 77 paths between them. r²SCAN then made 14 relaxations, screened the saddles that could matter by single points, and made 5 climbing-image elastic bands, from bent starts. No saddle's vibrations were calculated. The search allows one vacancy, within 5.5 Å of the guest, and at most one host atom on a wrong site, so it leaves out clusters of vacancies. This is diffusion through the perfect lattice, while in a real film grain boundaries are often much faster.", "definitions": "The migration barrier is the highest saddle of the lowest path found on which the guest can travel without end, over the defect's lowest form. The pair has to travel as a whole, so the vacancy must also get round the guest, or leave it and come back. A binding energy is positive where the two attract. The activation energies are the highest saddle over the lone guest on its site, with and without the cost of making the vacancy, and hold at low temperature while few guests are paired. But where a vacancy costs less than the binding energy, most guests on these sites are paired in equilibrium, so the one with equilibrium vacancies counts from the pair, and equals the migration barrier. Clusters aren't allowed for. A guest that prefers another sort of site has to pay that difference too. A removed host atom goes to a reservoir at either of two limits. Each is where the host meets that pure element (hexagonal close-packed Ru; face-centred cubic Al) or, if that comes first, where the other element's vacancies cost nothing. Each method has its own limits, which are named as in r²SCAN. These are outer bounds, which ignore antisites, the host's other compounds and any that the guest would form. A relaxation volume is by how much the defect would swell the crystal at a fixed shape (which the bulk modulus also assumes), and directions are on the conventional cell's three axes.", "known_errors": "Against measurements, the main method's activation energies with equilibrium vacancies, taken at a pure element's chemical potential or midway between the two and not at these records' narrower limits, were 51% off on average (2.25 eV, and at worst 101% too high, for Mo in MoSi₂) for 10 cases in TiC, ZrC, NbC, NiAl, MoSi₂, TiSi₂, CoSi₂ and TiN, and 9 were too high. That misses our mark for the values. The other functionals erred alike. The cell's size and the search's limits explain a part. The rest, which wasn't tested, is probably that real samples are off stoichiometry, and diffuse by clusters of defects or along boundaries. So diffusion in a real film may be many decades faster. The barrier wasn't checked apart from the other terms. In tests, a final mesh 1.6 times as dense moved 9 barriers by 0.01 eV on average (0.4% of their size, and 0.03 eV at most), and 21 vacancies' formation energies by 0.03 eV on average (1.4% of their size, and 0.13 eV at most). Cells of twice the size moved 14 barriers by 0.09 eV on average (3.0% of their size, and 0.39 eV at most), and 12 vacancies' formation energies by 0.07 eV on average (2.3% of their size, and 0.29 eV at most). VASP in our DFT code's place moved 7 barriers by 0.01 eV on average (0.3% of their size, and 0.02 eV at most), and 4 vacancies' formation energies by 0.01 eV on average (0.3% of their size, and 0.02 eV at most). The search can miss a lower path or form. Of 53 routes that a test searched again, twice as hard and with other potentials, 4 ended with a saddle or a resting form over 0.1 eV lower, and 2 with one that much higher, by up to 23% of the barrier. Binding energies are less sure in proportion. The denser mesh moved 7 of them by 0.03 eV on average (9% of their size, and 0.06 eV at most), and the larger cells moved 10 by 0.04 eV (10%, and 0.14 eV at most).", "host": {"name": "Ru₂Al₃", "structure": "Os₂Al₃ type", "space_group": "I4/mmm (139)", "r²SCAN lattice constants, Å": [3.077, 3.077, 14.287], "r²SCAN bulk modulus, GPa": 194, "supercell": "125 sites, at least 13.01 Å from their images", "formation energy, eV per atom": {"r²SCAN": -0.77, "PBEsol": -0.67, "RPBE": -0.67, "optB86b-vdW": -0.67}, "r²SCAN mean Bader charges, e": {"Ru": -2.96, "Al": 1.97}, "r²SCAN chemical potentials, in eV from the pure elements'": {"Ru-rich": {"Ru": 0.0, "Al": -1.28}, "Al-rich": {"Ru": -1.92, "Al": 0.0}}}, "values": {"migration barrier, eV": {"r²SCAN": 3.55, "PBEsol": 3.51, "RPBE": 3.23, "optB86b-vdW": 3.35}, "vacancy's formation energy, eV": {"against pure Ru": {"r²SCAN": 2.63, "PBEsol": 2.42, "RPBE": 2.33, "optB86b-vdW": 2.38}, "Ru-rich": {"r²SCAN": 2.63, "PBEsol": 2.42, "RPBE": 2.33, "optB86b-vdW": 2.38}, "Al-rich": {"r²SCAN": 0.71, "PBEsol": 0.74, "RPBE": 0.64, "optB86b-vdW": 0.71}}, "activation energy with equilibrium vacancies, eV": {"Ru-rich": {"r²SCAN": 6.1, "PBEsol": 5.85, "RPBE": 5.48, "optB86b-vdW": 5.65}, "Al-rich": {"r²SCAN": 4.18, "PBEsol": 4.17, "RPBE": 3.8, "optB86b-vdW": 3.98}}, "binding energy of the lowest pair, eV": {"r²SCAN": 0.08, "PBEsol": 0.07, "RPBE": 0.08, "optB86b-vdW": 0.08}, "activation energy at a fixed concentration of vacancies, eV": {"r²SCAN": 3.47, "PBEsol": 3.43, "RPBE": 3.16, "optB86b-vdW": 3.27}, "r²SCAN binding energy of a pair 4.66 Å apart, partly with the quicker settings, eV": 0.0, "the path's highest hop that moves the guest": {"in which": "the guest moves 3.07 Å", "its top over the lowest pair, eV": {"r²SCAN": 3.55, "PBEsol": 3.51, "RPBE": 3.23, "optB86b-vdW": 3.35}}, "directions": "That barrier is for travel within the (0 0 1) plane or any equivalent. A vacancy that goes further than 5.5 Å from the guest wasn't tried, and might open more directions at that barrier.", "migration barrier in all three dimensions (an upper bound), eV": {"r²SCAN": 6.91, "PBEsol": 6.83, "RPBE": 6.35, "optB86b-vdW": 6.56}, "agreement": "r²SCAN, PBEsol, RPBE and optB86b-vdW put the migration barrier from 3.23 to 3.55 eV, a spread of 9% of r²SCAN's value."}, "rates": {"about": "Each is log₁₀ of a rate in s⁻¹, as ν exp(−E/kT) with that functional's energy. ν is 3 THz, the frequency in a sine-shaped well of the limiting hop's r²SCAN height, length and mass. That leaves out the entropy and the number of equivalent hops, which can add two or more decades, and an error of 0.1 eV is 0.75 decades at 400 °C.", "one pair's passages over the highest saddle": {"100 °C": {"r²SCAN": -35.5, "PBEsol": -34.9, "RPBE": -31.2, "optB86b-vdW": -32.8}, "400 °C": {"r²SCAN": -14.1, "PBEsol": -13.8, "RPBE": -11.7, "optB86b-vdW": -12.6}, "800 °C": {"r²SCAN": -4.2, "PBEsol": -4.0, "RPBE": -2.7, "optB86b-vdW": -3.2}}}, "the lowest form, in r²SCAN": {"form": "The guest is on a site of Ru, 0.0 Å from its centre. Empty site: Ru (3.1 Å from the guest).", "guest's nearest atoms' distances, Å": {"Al": [2.5, 2.5, 2.53, 2.54, 2.68, 2.68, 2.68, 2.68, 2.87], "Ru": [3.0, 3.03, 3.04, 3.08]}, "guest's moment, μB": 0.0, "relaxation volume, Å³": -1.4, "atoms around the guest (x y z from it, Å)": "Al 1.63 -1.47 1.20; Al 1.63 1.47 1.20; Al -1.56 1.54 1.27; Al -1.56 -1.54 1.27; Al 1.51 1.57 -1.55; Al 1.51 -1.57 -1.55; Al -1.55 -1.56 -1.53; Al -1.55 1.56 -1.53; Al 0.04 0.00 2.87; Ru 0.00 0.00 -3.00; Ru 0.02 3.03 0.01; Ru 0.02 -3.04 0.01; Ru -3.08 0.00 -0.01"}, "the highest saddle, in r²SCAN": {"on a hop in which": "the guest moves 3.07 Å", "guest's nearest atoms' distances, Å": {"Al": [2.34, 2.34, 2.43, 2.43]}, "guest's Bader charge, e": -2.5, "guest's Bader volume, Å³": 29.7, "guest's moment, μB": 0.0, "relaxation volume, Å³": 5.0, "atoms around the guest (x y z from it, Å)": "Al 0.00 1.81 1.49; Al 0.00 -1.81 1.49; Al 0.00 1.75 -1.69; Al 0.00 -1.75 -1.69; Al -1.44 0.00 2.94; Al 1.44 0.00 2.94; Ru 1.50 0.00 -2.99; Ru -1.50 0.00 -2.99; Ru 1.51 3.05 -0.02; Ru -1.51 3.05 -0.02; Ru 1.51 -3.05 -0.02; Ru -1.51 -3.05 -0.02"}, "path": {"about": "Energies here are r²SCAN's with the quicker settings, over form A, which is the lowest with the final ones. These hops can be repeated without end, and each round advances the guest by 2.18 Å along [1 -1 0] on average.", "forms": {"A": {"energy, eV": 0.0, "form": "The guest is on a site of Ru, 0.0 Å from its centre. Empty site: Ru (3.1 Å from the guest)."}, "B": {"energy, eV": 0.13, "form": "The guest is on a site of Ru, 0.02 Å from its centre. Empty site: Ru (4.3 Å from the guest)."}, "C": {"energy, eV": 0.07, "form": "The guest is on a site of Ru, 0.04 Å from its centre. Empty site: Ru (5.3 Å from the guest)."}}, "hops": [{"from": "A", "to": "B", "in which": "an atom of Ru moves 3.0 Å", "top, eV": 2.21}, {"from": "B", "to": "C", "in which": "an atom of Ru moves 3.05 Å", "top, eV": 3.07}, {"from": "C", "to": "B", "in which": "an atom of Ru moves 3.05 Å", "top, eV": 3.07}, {"from": "B", "to": "A", "in which": "an atom of Ru moves 3.0 Å", "top, eV": 2.21}, {"from": "A", "to": "A", "in which": "the guest moves 3.07 Å", "top, eV": 3.43}]}, "run_times": ["r²SCAN relaxation of the perfect supercell, in our DFT code (125 atoms): 48 s on 16 vCPUs (AMD EPYC).", "r²SCAN single points at the full cutoff, on the fine mesh with a search for lower electronic states, and on the coarse mesh, in our DFT code, 7 runs (124 to 125 atoms): 34 to 48 s each on one H100.", "single points in PBEsol, RPBE, optB86b-vdW, in our DFT code, 4 runs (124 to 125 atoms): 10 to 25 s each on one H100.", "relaxations of a reference crystal or molecule in each functional, in our DFT code, 8 runs (1 to 5 atoms): 6 to 97 s each on 8 vCPUs (AMD EPYC, AMD EPYC 9755, Intel Xeon 6975P-C).", "a search for forms and paths with the learned potential PET-MAD-S 1.6, which only proposes structures (124 atoms): 2,131 s on 8 vCPUs (AMD EPYC).", "a stretch of the search for the lowest path, which is many r²SCAN relaxations and elastic bands, in our DFT code (124 atoms): 130 s on one H100.", "a search for single sites' forms with the learned potential PET-MAD-S 1.6, which only proposes structures, 2 runs (124 to 125 atoms): 66 to 248 s each on 4 vCPUs (Intel Xeon).", "r²SCAN relaxations of one site, in our DFT code, 2 runs (124 to 125 atoms): 99 to 119 s each on 8 vCPUs (AMD EPYC, AMD EPYC 9755)."]}